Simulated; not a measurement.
{"formula": "Zn3(PO4)2·4H2O", "space_group": "P-1", "property": "orbital make-up of the electronic states", "method": {"name": "r²SCAN, with Löwdin's projections of the states", "program": "our DFT code", "known_error": "In our tests on 61 crystals, our DFT code and VASP agreed within 0.05 eV on a centre and 1 point on a share nine times in ten, but another choice of orbitals often changes a share by 10 to 60% of itself, and typically moves a centre by 0.1 eV, or by 0.3 for an early metal's d and 0.7 for a metal's p."}, "notes": ["Our DFT code projects the states on free atoms' orbitals, made orthogonal by Löwdin's method, and our own script averages over energy, so counts and shares are approximate.", "A shell's centre is the mean energy of the middle 80% of its filled states, over all its element's atoms, and its marks are the means around their 10% and 90% points. Its count includes its share of the bonds, so a formally empty shell has one too.", "What a shell has below the lowest energy that is counted, as in the 2s bands of N, O and F, is left out, so its count can be short.", "In our tests against measurement (in arXiv:1505.05245 and arXiv:2007.11150), r²SCAN put the d states of Zn and Cd 1.6 to 3.2 eV too high.", "Energies are from the valence-band top, and states are counted down to −12 eV, or −17 for Zn 3d. A shell may have gaps between its marks, so its centre is a mean and needn't be a level. Weight in a distant band can pull a mark far out, and the centre too.", "The shares of the highest filled and the lowest empty state are means over any states that are degenerate with them. Those within 0.3 eV can differ, since a flatter band nearby can outweigh that state.", "The remaining notes are on the crystal's structure and ground state.", "The gap in r²SCAN is typically 20 to 30% too narrow, by our tests."], "caution": "Some of these results are doubtful; see the notes after them.", "values": {"filled_shells": {"Zn 3d": {"electrons_per_atom": 9.9, "centre_eV": -3.83, "lower_mark_eV": -5.4, "upper_mark_eV": -1.8}, "H 1s": {"electrons_per_atom": 0.4, "centre_eV": -7.09, "lower_mark_eV": -8.1, "upper_mark_eV": -4.1}, "P 3p": {"electrons_per_atom": 1.0, "centre_eV": -4.96, "lower_mark_eV": -6.3, "upper_mark_eV": -2.3}, "O 2p": {"electrons_per_atom": 5.1, "centre_eV": -3.21, "lower_mark_eV": -7.1, "upper_mark_eV": -0.5}}, "shares_within_0.3_eV_of_the_valence_band_top_percent": {"O 2p": 89, "Zn 3d": 9, "the rest": 1}, "shares_within_0.3_eV_of_the_conduction_band_bottom_percent": {"H 1s": 16, "O 2p": 4, "the rest": 80}, "shares_of_the_highest_filled_state_percent": {"O 2p": 93, "Zn 3d": 6, "the rest": 1}, "shares_of_the_lowest_empty_state_percent": {"H 1s": 16, "O 2p": 2, "the rest": 81}}, "structure": {"cell": {"a": 5.321, "b": 5.786, "c": 7.502, "alpha": 92.36, "beta": 95.9, "gamma": 90.2}, "sites": [["Zn", "1a", 0, 0, 0], ["Zn", "2i", 0.3027, 0.2449, 0.4033], ["H", "2i", 0.2388, 0.4062, 0.0337], ["H", "2i", 0.2514, 0.3044, 0.8353], ["H", "2i", 0.2518, 0.7735, 0.7631], ["H", "2i", 0.4059, 0.7711, 0.9538], ["P", "2i", 0.1709, 0.7442, 0.3677], ["O", "2i", 0.1099, 0.2837, 0.6062], ["O", "2i", 0.201, 0.9613, 0.2538], ["O", "2i", 0.234, 0.7651, 0.8923], ["O", "2i", 0.2625, 0.5289, 0.267], ["O", "2i", 0.2706, 0.2657, 0.9624], ["O", "2i", 0.3318, 0.7868, 0.5489]], "relaxed_in": "r²SCAN", "starting_structure": "a guess, made by putting other elements into another crystal's structure, and relaxing or resizing it with learned potentials"}, "ground_state": {"method": "r²SCAN", "program": "our DFT code", "energy_above_hull_meV_per_atom": 0, "magnetic_order": "none"}, "notes_on_the_results": {"notes": ["The rest of the states lies in shells that aren't named, such as most elements' outer s, or in no orbital, as between the atoms. At the conduction-band bottom it is so large that the named shells are a poor description. Most metals' empty p shells aren't projected on, so their neighbours' counts and shares take in part of that weight.", "The remaining notes are on the crystal's structure and ground state.", "Learned potentials relaxed some other structures of this formula and put them higher, and DFT didn't calculate them, so one may still be lower."]}, "run_times": {"this_property": ["Our DFT code, r²SCAN single point with density of states (25 atoms, 100 k-points, 880-point k-mesh for the density of states): 88 s on 16 vCPUs (Intel Xeon)."]}}